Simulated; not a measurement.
{"series": "Films of VB (space group Cmcm) with diffuse faces", "what_changes": "the face and the current's direction", "about": "These values are gathered from the members' own records, and the series may have further members that aren't given here. A pair of members is compared in the methods that have both. The methods disagree on it if two put it in opposite orders, each by more than any stated margin, and it's otherwise too close to tell if one is within that margin. Signs are counted likewise. A percentage is null where the mean size is within the margin. Agreement between methods doesn't show that they're right.", "quantities": [{"quantity": "the resistivity at 10 nm and 295 K, in µΩ cm", "methods_and_checks": ["Plane-wave PAW DFT, on perfect crystals, each at its functional's own 0 K lattice. Each film or square line is a flawless single crystal at 295 K, with the bulk's bands, and with walls that are assumed to scatter every electron diffusely. Grain boundaries, liners, surface states and confinement are left out, so the narrowest widths only show that model's limit. It's solved in the relaxation-time approximation, in which each state takes the transport time of the nearest patch of the Fermi surface in the bulk's full Boltzmann solution for scattering by phonons. A mean is over 192 evenly spread orientations, as for long grains in series. This model passed its lab check on elemental metals' films. With diffuse faces the main method differed from 16 measured rises in resistivity of thin single-crystal films, of 6 elemental metals and nearly all from one laboratory, by 39% on average (12 too low), where our limit for passing is 50%, and gave about half of the one magnet's. It differed from 12 less certain values by a factor of 1.5 on average. An earlier study of this model missed a stricter limit on more films. Lines are unchecked. No compound has a firm check. The indices count a conventional cell whose a, b and c are 3.03, 8.00 and 2.96 Å."], "members": [{"member": "(001), with the current along [100]", "r²SCAN": 23.7, "PBEsol": 21.9, "RPBE": 24.6}, {"member": "(001), with the current at right angles to [100]", "r²SCAN": 14.6, "PBEsol": 13.3, "RPBE": 14.9}, {"member": "(100), with the current along [001]", "r²SCAN": 14.5, "PBEsol": 13.4, "RPBE": 14.9}, {"member": "(100), with the current at right angles to [001]", "r²SCAN": 13.4, "PBEsol": 12.2, "RPBE": 13.7}, {"member": "(010), with the current along [001]", "r²SCAN": 14.7, "PBEsol": 13.6, "RPBE": 15.2}, {"member": "(010), with the current at right angles to [001]", "r²SCAN": 23.3, "PBEsol": 21.1, "RPBE": 24.2}, {"member": "(110), with the current along [001]", "r²SCAN": 14.4, "PBEsol": 13.3, "RPBE": 14.8}, {"member": "(110), with the current at right angles to [001]", "r²SCAN": 14.7, "PBEsol": 13.4, "RPBE": 15.0}, {"member": "(101), with the current along [10-1]", "r²SCAN": 17.6, "PBEsol": 15.9, "RPBE": 18.1}, {"member": "(101), with the current at right angles to [10-1]", "r²SCAN": 13.8, "PBEsol": 12.5, "RPBE": 14.1}, {"member": "(011), with the current along [100]", "r²SCAN": 23.7, "PBEsol": 21.8, "RPBE": 24.5}, {"member": "(011), with the current at right angles to [100]", "r²SCAN": 14.5, "PBEsol": 13.2, "RPBE": 14.8}, {"member": "(111), with the current along [10-1]", "r²SCAN": 17.8, "PBEsol": 16.0, "RPBE": 18.2}, {"member": "(111), with the current at right angles to [10-1]", "r²SCAN": 14.3, "PBEsol": 13.0, "RPBE": 14.6}], "agreement": {"margin": 0.2, "all methods": {"on_each_member's_sign": {"agree": 14, "disagree": 0}, "on_each_pair's_order": {"agree": 72, "disagree": 0, "too_close_to_tell": 19}}, "PBEsol against r²SCAN": {"on_each_member's_sign": {"agree": 14, "disagree": 0}, "on_each_pair's_order": {"agree": 72, "disagree": 0, "too_close_to_tell": 19}, "mean_difference": -1.46, "mean_absolute_difference_as_percent_of_the_mean_size": 8.7, "mean_absolute_difference_in_changes_between_members_as_percent_of_their_mean_size": 9.8}, "RPBE against r²SCAN": {"on_each_member's_sign": {"agree": 14, "disagree": 0}, "on_each_pair's_order": {"agree": 72, "disagree": 0, "too_close_to_tell": 19}, "mean_difference": 0.471, "mean_absolute_difference_as_percent_of_the_mean_size": 2.8, "mean_absolute_difference_in_changes_between_members_as_percent_of_their_mean_size": 5.9}}}]}